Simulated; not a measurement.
{"material": "amorphous SiO₂/largely crystalline HfO₂ with an oxide layer of 75% Tc and 25% Zr", "family": "dipole layers between amorphous silica and largely crystalline hafnia", "design": {"dopant": "Tc", "codopant": "Zr", "share": 25}, "added_cations_1e14_per_cm2": {"Tc": 5.44, "Zr": 1.81}, "method": "Learned potentials made this structure. NEP89 quenched the two films, and PET-MAD relaxed them, and then, with every mass set to 25 u, melted the middle of the stack at 5000 K, held it at 3200 K for 4.5 ps, cooled it to 1400 K in 9 ps and then to 100 K, and relaxed it. r²SCAN at 500 eV (PAW, Γ point, dipole correction) then relaxed it for up to 12 steps, towards 0.12 eV/Å. Atoms tagged 0 stayed where the potentials put them, and those tagged 2 moved as one body. The undoped stacks' and crystalline oxides' values were calculated beforehand in the DFT code, with the same PAW files. A threshold shift is the vacuum step of a blank, which is the same stack with a layer of HfO₂, less this stack's. In trials with Tc alone, no chain of bonds joined the silica to the hafnia in 8 of 11 cells. The shift of such a cell is that of two separate faces with the oxide between them, and not of a bonded gate stack.", "check_against_measurements": "This method missed its check: for six elements, differences between mean shifts were 0.32 V off, where 0.25 was allowed and predicting no change gives 0.44. That supports a large change's direction, and not its size. The other quantities are unchecked. No measured shift was compared for Tc. No measured shift was compared for Zr.", "limits": "There is no silicon channel, gate metal or fixed charge, and the layer was put at the interface by hand. The potentials have no explicit long-range electrostatics. PET-MAD's energies favour large dipoles more than r²SCAN's do, so it probably exaggerates differences between layers. The slab's free faces can set its gap. The melt's height is fixed by an assumed volume for each oxide, which the added thickness mostly repeats.", "note": "This is one small glass. Its step scatters from glass to glass by 0.6 to 1.2 V, depending on the layer, so only the mean of many is a prediction. A state's shares are as the DFT code divides it among the atoms, and another division would give other shares.", "zero_of_the_shifts": "The blank only adds HfO₂ to HfO₂, which should shift nothing, yet its vacuum step lies 0.26 ± 0.05 V from that of the stack with no layer, for an unknown cause. So the zero of these shifts is unsure by about that much, and those from the blank were mostly more negative than the measured ones. This layer's mean shift is negative from the blank and positive from the stack with no layer, so the calculation doesn't show which way it moves a threshold.", "left_out_of_the_mean_because": "the gap was under 0.2 eV", "r2SCAN": {"vacuum_step_hafnia_less_silica_eV": -3.663, "slab_gap_eV": 0.028, "highest_filled_state_shares": {"O": 0.96, "Si": 0.04, "Hf": 0.0, "Tc": 0.0, "Zr": 0.0}, "lowest_empty_state_shares": {"O": 0.45, "Si": 0.0, "Hf": 0.02, "Tc": 0.53, "Zr": 0.0}, "threshold_shift_V": 2.779, "largest_force_left_eV_per_angstrom": 0.597, "dopants": {"Tc": {"effective_coordination_number": 3.82, "oxygen_bond_angstrom": 1.726, "share_of_its_oxygens_on_Si": 0.04, "share_of_its_oxygens_on_Hf": 0.48}, "Zr": {"effective_coordination_number": 6.02, "oxygen_bond_angstrom": 2.087, "share_of_its_oxygens_on_Si": 0.42, "share_of_its_oxygens_on_Hf": 0.58}}, "Si_O_Si_bridges": 45, "oxygens_on_one_Si": 6, "O_O_bonds": 0}, "structure_from_the_learned_potentials": {"cell_angstrom": [10.5, 10.5, 32.0], "elements": "O Si O O O O Si O O O Si O O Si O O Si Si Si O O Si O O O Si Si O Si O O O Si O O Si Si O O Si O Si O Si O O O O Si Si O O Si O O Si O O Si O O O O O O O Si O O O Si O O O Hf O O O O O Hf O O Hf O O Hf O O O Hf O O O Hf O O O Hf O Hf O O O O O O O O O O O Hf O O Hf Hf Hf O O Hf O O Hf Hf Hf Hf Hf Hf Hf O O O Hf Hf Hf O O O O O O Hf O Tc O O Tc Tc Tc O O O O O O O O O O O Tc O O O O O O O Zr O Tc Zr O O O O", "tags": "010010001011001101110100101100110100100110001000000100100001011101101111112212221112112212212112212111222112122222112122222121222111111121111212111111111111111111111111111111111", "positions_angstrom": [[7.891, 5.193, 6.584], [9.389, 1.517, 10.643], [6.822, 0.282, 8.313], [1.609, 0.13, 8.264], [1.999, 1.33, 10.467], [0.536, 1.276, 6.142], [8.693, 3.921, 7.248], [8.406, 7.182, 8.285], [3.39, 9.327, 12.126], [0.491, 7.145, 8.177], [8.404, 4.989, 10.238], [7.901, 1.864, 10.112], [2.058, 3.404, 5.634], [9.74, 7.282, 9.223], [9.531, 6.169, 10.347], [7.054, 8.873, 10.167], [4.563, 2.6, 8.522], [2.265, 8.261, 11.691], [9.981, 3.87, 12.396], [6.844, 5.328, 10.167], [5.439, 8.671, 8.017], [9.824, 9.167, 11.491], [3.94, 5.146, 5.495], [1.858, 6.798, 5.904], [2.574, 5.368, 10.14], [4.308, 0.776, 6.193], [5.681, 5.99, 11.118], [0.797, 8.891, 12.057], [6.03, 9.64, 9.167], [7.02, 7.79, 6.111], [6.051, 9.66, 12.425], [4.286, 1.198, 12.098], [7.302, 1.797, 8.579], [9.854, 8.716, 9.934], [4.41, 7.724, 5.749], [0.564, 7.515, 6.581], [7.036, 8.524, 11.77], [9.622, 7.086, 5.953], [4.414, 2.258, 5.445], [3.22, 2.088, 11.258], [9.43, 0.232, 11.588], [1.221, 1.483, 9.066], [6.127, 2.892, 8.62], [3.434, 6.524, 6.231], [4.76, 5.021, 11.978], [3.928, 3.719, 7.568], [5.436, 10.142, 5.836], [4.317, 1.161, 7.785], [8.194, 6.815, 6.704], [3.628, 3.622, 5.979], [8.135, 2.38, 7.295], [2.502, 6.984, 12.611], [0.884, 2.815, 6.563], [3.536, 6.479, 7.841], [10.137, 1.335, 9.238], [1.424, 10.497, 6.642], [8.848, 4.271, 8.808], [2.868, 0.084, 5.906], [5.616, 8.594, 6.4], [8.58, 4.344, 11.732], [0.703, 9.109, 6.323], [6.443, 7.066, 12.071], [2.593, 3.08, 12.31], [4.864, 10.209, 10.109], [10.112, 3.799, 6.474], [4.003, 2.747, 10.003], [3.28, 6.654, 9.456], [1.507, 2.741, 8.079], [4.773, 6.844, 10.072], [8.575, 8.5, 12.293], [4.673, 10.185, 11.732], [2.432, 7.94, 10.072], [9.999, 3.209, 19.389], [1.282, 4.078, 21.109], [10.041, 0.648, 25.026], [8.293, 10.032, 24.739], [9.97, 8.74, 22.587], [6.541, 9.71, 26.551], [8.292, 7.308, 24.547], [8.289, 2.058, 24.539], [9.826, 4.74, 21.022], [6.488, 3.467, 22.722], [10.022, 0.948, 22.886], [4.79, 8.562, 26.128], [7.986, 3.636, 20.701], [3.134, 3.396, 22.648], [1.29, 8.564, 26.131], [1.289, 4.786, 24.741], [9.82, 3.436, 22.54], [4.79, 10.033, 24.736], [8.29, 3.309, 26.125], [1.327, 1.159, 21.0], [8.291, 4.783, 24.739], [6.507, 2.091, 19.18], [4.927, 7.666, 22.44], [3.042, 2.017, 26.495], [3.045, 7.268, 26.504], [6.491, 6.189, 22.994], [6.54, 5.897, 25.03], [7.769, 4.094, 17.98], [8.302, 7.596, 22.434], [4.841, 3.635, 20.709], [4.788, 4.785, 24.74], [6.537, 7.269, 26.499], [6.539, 2.017, 26.493], [1.81, 6.506, 20.428], [6.635, 8.618, 22.196], [4.786, 7.31, 24.544], [2.903, 6.175, 22.858], [4.788, 2.059, 24.539], [10.037, 2.016, 26.498], [1.29, 10.034, 24.738], [3.04, 0.648, 25.024], [1.287, 7.312, 24.549], [4.674, 0.402, 18.136], [8.167, 2.11, 22.4], [8.292, 8.562, 26.13], [1.216, 2.49, 22.491], [3.039, 9.71, 26.551], [1.287, 2.061, 24.541], [4.789, 3.309, 26.125], [10.042, 9.708, 26.555], [10.038, 7.266, 26.507], [1.304, 7.606, 22.387], [10.04, 5.899, 25.033], [2.932, 10.251, 21.303], [1.288, 3.312, 26.127], [6.542, 0.646, 25.023], [3.039, 5.9, 25.032], [4.359, 2.432, 19.006], [4.852, 6.204, 21.041], [3.076, 0.896, 22.942], [8.824, 1.618, 17.8], [0.576, 1.772, 18.439], [4.846, 2.17, 22.429], [6.458, 4.941, 21.402], [6.539, 4.458, 26.553], [9.587, 5.981, 19.069], [3.177, 8.719, 22.636], [2.483, 2.113, 18.657], [6.498, 0.956, 22.88], [10.04, 4.457, 26.555], [3.142, 4.905, 21.29], [3.038, 4.458, 26.555], [10.397, 1.706, 14.765], [5.654, 8.295, 17.847], [4.839, 3.256, 17.228], [8.095, 2.728, 18.884], [4.591, 3.088, 15.422], [5.379, 9.519, 18.948], [10.27, 2.597, 11.448], [8.628, 8.044, 17.456], [6.885, 9.939, 19.519], [3.813, 1.624, 15.153], [9.064, 8.471, 20.237], [4.352, 1.125, 20.692], [6.098, 3.067, 14.68], [1.222, 5.444, 17.542], [0.559, 2.075, 16.371], [10.261, 6.162, 22.586], [3.254, 7.293, 17.838], [9.627, 7.678, 18.742], [8.141, 6.07, 21.113], [0.068, 0.034, 19.012], [9.243, 0.522, 14.946], [0.632, 4.897, 12.62], [9.664, 3.116, 13.919], [4.367, 8.923, 20.335], [1.346, 9.057, 20.944], [10.117, 10.309, 21.05], [0.776, 7.925, 18.327], [2.257, 6.208, 18.614], [2.698, 5.073, 12.103], [8.615, 1.144, 20.696], [3.29, 4.836, 19.108], [3.645, 4.35, 14.775], [1.12, 1.06, 13.855]]}, "structure_after_r2SCAN": {"cell_angstrom": [10.5, 10.5, 32.0], "elements": "O Si O O O O Si O O O Si O O Si O O Si Si Si O O Si O O O Si Si O Si O O O Si O O Si Si O O Si O Si O Si O O O O Si Si O O Si O O Si O O Si O O O O O O O Si O O O Si O O O Hf O O O O O Hf O O Hf O O Hf O O O Hf O O O Hf O O O Hf O Hf O O O O O O O O O O O Hf O O Hf Hf Hf O O Hf O O Hf Hf Hf Hf Hf Hf Hf O O O Hf Hf Hf O O O O O O Hf O Tc O O Tc Tc Tc O O O O O O O O O O O Tc O O O O O O O Zr O Tc Zr O O O O", "tags": "010010001011001101110100101100110100100110001000000100100001011101101111112212221112112212212112212111222112122222112122222121222111111121111212111111111111111111111111111111111", "positions_angstrom": [[7.891, 5.193, 6.584], [9.364, 1.511, 10.64], [6.822, 0.282, 8.313], [1.609, 0.13, 8.264], [1.973, 1.352, 10.489], [0.536, 1.276, 6.142], [8.693, 3.921, 7.248], [8.406, 7.182, 8.285], [3.417, 9.289, 12.138], [0.491, 7.145, 8.177], [8.362, 5.018, 10.192], [7.884, 1.872, 10.116], [2.058, 3.404, 5.634], [9.74, 7.282, 9.223], [9.509, 6.176, 10.352], [7.046, 8.864, 10.177], [4.563, 2.6, 8.522], [2.24, 8.296, 11.666], [9.889, 3.891, 12.359], [6.802, 5.371, 10.129], [5.439, 8.671, 8.017], [9.804, 9.173, 11.484], [3.94, 5.146, 5.495], [1.858, 6.798, 5.904], [2.53, 5.4, 10.117], [4.308, 0.776, 6.193], [5.651, 6.027, 11.094], [0.791, 8.956, 12.047], [6.03, 9.64, 9.167], [7.02, 7.79, 6.111], [6.056, 9.666, 12.439], [4.26, 1.179, 12.114], [7.302, 1.797, 8.579], [9.845, 8.718, 9.934], [4.41, 7.724, 5.749], [0.564, 7.515, 6.581], [7.032, 8.527, 11.776], [9.622, 7.086, 5.953], [4.414, 2.258, 5.445], [3.216, 2.085, 11.261], [9.371, 0.225, 11.583], [1.221, 1.483, 9.066], [6.127, 2.892, 8.62], [3.434, 6.524, 6.231], [4.707, 5.072, 11.965], [3.928, 3.719, 7.568], [5.436, 10.142, 5.836], [4.317, 1.161, 7.785], [8.194, 6.815, 6.704], [3.628, 3.622, 5.979], [8.135, 2.38, 7.295], [2.416, 7.006, 12.591], [0.884, 2.815, 6.563], [3.536, 6.479, 7.841], [10.137, 1.342, 9.254], [1.424, 10.497, 6.642], [8.848, 4.271, 8.808], [2.868, 0.084, 5.906], [5.616, 8.594, 6.4], [8.505, 4.355, 11.682], [0.703, 9.109, 6.323], [6.417, 7.074, 12.081], [2.629, 3.09, 12.336], [4.868, 10.21, 10.117], [10.112, 3.799, 6.474], [4.006, 2.743, 10.012], [3.244, 6.687, 9.434], [1.507, 2.741, 8.079], [4.727, 6.889, 10.081], [8.574, 8.478, 12.297], [4.678, 10.178, 11.733], [2.402, 7.975, 10.058], [9.354, 3.901, 19.135], [0.599, 4.819, 20.86], [9.358, 1.407, 24.752], [7.61, 10.791, 24.466], [9.308, 9.471, 22.498], [5.858, 10.469, 26.277], [7.609, 8.067, 24.274], [7.606, 2.818, 24.266], [9.156, 5.494, 20.674], [5.802, 4.228, 22.431], [9.343, 1.721, 22.658], [4.107, 9.322, 25.855], [7.31, 4.367, 20.406], [2.447, 4.136, 22.374], [0.606, 9.323, 25.858], [0.606, 5.545, 24.468], [9.13, 4.202, 22.237], [4.107, 10.792, 24.463], [7.607, 4.068, 25.852], [0.539, 1.875, 20.662], [7.608, 5.542, 24.466], [5.836, 2.837, 18.925], [4.265, 8.387, 22.173], [2.358, 2.776, 26.222], [2.362, 8.027, 26.23], [5.83, 6.921, 22.706], [5.857, 6.656, 24.757], [7.17, 4.76, 17.695], [7.642, 8.324, 22.11], [4.162, 4.366, 20.438], [4.105, 5.544, 24.467], [5.854, 8.028, 26.225], [5.856, 2.776, 26.22], [1.256, 7.265, 20.178], [5.952, 9.351, 21.933], [4.103, 8.069, 24.27], [2.25, 6.913, 22.609], [4.105, 2.818, 24.266], [9.354, 2.775, 26.225], [0.607, 10.793, 24.465], [2.357, 1.407, 24.751], [0.604, 8.071, 24.276], [4.026, 1.158, 17.865], [7.48, 2.897, 22.125], [7.609, 9.321, 25.856], [0.524, 3.231, 22.198], [2.356, 10.469, 26.278], [0.604, 2.82, 24.268], [4.106, 4.068, 25.852], [9.359, 10.468, 26.281], [9.354, 8.025, 26.234], [0.64, 8.306, 22.134], [9.357, 6.658, 24.76], [2.246, 10.97, 21.024], [0.605, 4.071, 25.854], [5.859, 1.405, 24.75], [2.356, 6.659, 24.759], [3.636, 3.155, 18.74], [4.182, 6.944, 20.756], [2.327, 1.639, 22.645], [8.207, 2.247, 17.62], [-0.13, 2.264, 18.43], [4.157, 2.925, 22.147], [5.777, 5.689, 21.096], [5.856, 5.217, 26.28], [9.136, 7.086, 18.976], [2.545, 9.47, 22.346], [1.772, 2.734, 18.488], [5.822, 1.722, 22.604], [9.356, 5.216, 26.282], [2.462, 5.649, 20.998], [2.355, 5.217, 26.282], [9.976, 1.741, 14.766], [5.032, 9.063, 17.522], [4.202, 3.908, 16.974], [7.442, 3.407, 18.63], [3.948, 3.494, 15.209], [4.741, 10.259, 18.641], [10.214, 2.576, 11.502], [8.27, 9.024, 17.27], [6.22, 10.659, 19.291], [2.955, 2.147, 15.168], [8.347, 9.244, 20.179], [3.663, 1.857, 20.444], [5.436, 3.148, 14.524], [0.508, 6.215, 17.27], [0.068, 2.195, 16.386], [9.573, 6.915, 22.272], [2.738, 7.809, 17.39], [9.242, 8.794, 18.596], [7.455, 6.784, 20.793], [-0.73, 0.407, 18.835], [8.704, 0.674, 14.932], [0.566, 4.876, 12.613], [9.443, 3.196, 13.89], [3.655, 9.666, 19.969], [0.623, 9.798, 20.767], [9.369, 10.958, 20.973], [0.439, 8.711, 18.128], [1.616, 6.95, 18.283], [2.62, 5.09, 12.072], [7.994, 1.899, 20.447], [2.538, 5.488, 18.841], [3.194, 4.828, 14.452], [0.688, 0.979, 13.938]]}, "run_times": ["melt and quench of 2 cells with the learned potential PET-MAD, 64 runs (177 atoms): 2,389 to 5,946 s each on 4 vCPUs (AMD EPYC, Intel Xeon).", "r²SCAN relaxation, 128 runs (177 atoms): 175 to 1,146 s each on 16 vCPUs (AMD EPYC, Intel Xeon).", "HSE06 single point, 2 runs (177 atoms): 829 to 1,433 s each on 16 vCPUs (AMD EPYC, Intel Xeon)."]}